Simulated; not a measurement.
{"formula": "ZnSe", "space_group": "F-43m", "property": "point defect", "of": {"defect": "Eu on Zn's site"}, "method": {"name": "HSE06 supercell at one k-point, with the atoms relaxed from where r²SCAN left them after a search in PBEsol, and corrected for its size, with r²SCAN's changes of energy in a larger supercell of 128 atoms", "program": "VASP 6.6.1, with our DFT code for the band gap and the permittivities, and pydefect 0.10.1 for the correction", "known_error": "Levels of a 4f shell weren't checked against measurement, but in r²SCAN Eu's lay 1.1 and 2.9 eV nearer the valence band, in two crystals, than an empirical model of spectra puts them; those tests had no larger supercell and no relaxation in the hybrid."}, "notes": ["Charges from +1 to −1 were calculated, in a supercell of 54 atoms whose images lie 12.0 Å apart. There, at one mean-value k-point, away from Γ, VASP relaxed eight defect structures with PBEsol, and then, with r²SCAN, the best at each charge that the defect held. A relaxation stops, often at its first step in the second functional, once it is predicted to gain under 4 meV more in the first or 8 meV in the second, and that gain is counted. One that runs out of steps may have up to 50 meV left. The size correction (after Kumagai and Oba) uses a static permittivity of 9.5.", "Each charge's spin was set by Hund's rule.", "The remaining notes are on the crystal's structure and ground state.", "The gap in r²SCAN is typically 20 to 30% too narrow, by our tests."], "caution": "Some of these results are doubtful; see the notes after them.", "values": {"stable_charges": null, "transition_levels": null}, "structure": {"cell": {"a": 5.666}, "sites": [["Zn", "4a", 0, 0, 0], ["Se", "4c", 0.25, 0.25, 0.25]], "relaxed_in": "r²SCAN", "starting_structure": "a measured one from the Crystallography Open Database"}, "ground_state": {"method": "r²SCAN", "program": "our DFT code", "energy_above_hull_meV_per_atom": 0, "magnetic_order": "none"}, "notes_on_the_results": {"notes": ["VASP then relaxed the perfect cell and two of the defect's structures in HSE06, on the same lattice. The perfect cell's atoms hardly moved. The valence-band top is the perfect cell's highest level, moved by r²SCAN's step from its k-point to the true top, and the gap of 2.4 eV is HSE06's by our DFT code.", "With r²SCAN, VASP also relaxed the states that are stable or nearly so in a larger supercell, of 128 atoms whose images lie 16.0 Å apart, and corrected them likewise. That changed their energies by −0.12 eV at +1 and −0.15 eV at 0. HSE06 wasn't run in that cell, and its energies at those charges are given the same changes.", "Its levels in HSE06 aren't settled, since not every run finished soundly.", "Counting from the valence-band top, the study from r²SCAN's energies, in the same gap, has (+1/0) at 0.76 eV. Not all of that study's levels are settled.", "These further numbers aren't settled. HSE06 has only a state at a charge of 0, and so no level."]}, "run_times": {"this_property": ["Our DFT code, r²SCAN single point (2 atoms, 6×6×6 k-mesh): 4 s on 4 vCPUs (Intel Xeon).", "Our DFT code, HSE06 single point (2 atoms, 6×6×6 k-mesh): 4 s on 16 vCPUs (Intel Xeon).", "Our DFT code, r²SCAN single point with band energies (2 atoms, 7×7×7 k-mesh, bands at 4 k-points): 4 s on 4 vCPUs (Intel Xeon).", "Our DFT code, r²SCAN DFPT Γ-point phonons, permittivity and Born charges with their ground state (2 atoms, 7×7×7 k-mesh, 10×10×10 k-mesh for the density and further k-points of its own for the field's response): 21 s on 4 vCPUs (Intel Xeon).", "pydefect, finite-size charge corrections, 8 runs: 2 to 3 s each on 4 vCPUs, summing to 23 s.", "Its runs, timed or not, include those on the perfect crystal, and the semilocal search for the defect's structures."]}}